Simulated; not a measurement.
{"formula": "K4Mo5O15(SeO3)2·2H2O", "space_group": "C2", "property": "band gap", "method": {"name": "HSE06, without phonons or spin–orbit coupling, but for the values that name the coupling", "program": "dft"}, "notes": ["Coordinates of k are in the reciprocal axes of the conventional cell."], "structure": {"cell": {"a": 19.359, "b": 10.112, "c": 11.915, "beta": 108.73}, "sites": [["K", "4c", 0.0097, 0, 0.24], ["K", "4c", 0.1711, 0.1854, 0.7769], ["K", "4c", 0.1795, 0.7874, 0.9202], ["K", "4c", 0.1872, 0.2432, 0.4174], ["Mo", "2a", 0, 0.6666, 0], ["Mo", "2b", 0, 0.3662, 0.5], ["Mo", "4c", 0.1007, 0.1505, 0.0453], ["Mo", "4c", 0.101, 0.8838, 0.5623], ["Mo", "4c", 0.1476, 0.5633, 0.6295], ["Mo", "4c", 0.1492, 0.4665, 0.1103], ["H", "4c", 0.2016, 0.8063, 0.2231], ["H", "4c", 0.1693, 0.7373, 0.3745], ["H", "4c", 0.2036, 0.6109, 0.3424], ["H", "4c", 0.2211, 0.9353, 0.1705], ["Se", "4c", 0.0087, 0.3797, 0.8275], ["Se", "4c", 0.0198, 0.6511, 0.3341], ["O", "2a", 0, 0.0994, 0], ["O", "2b", 0, 0.9274, 0.5], ["O", "4c", 0.0358, 0.7711, 0.919], ["O", "4c", 0.043, 0.2618, 0.4298], ["O", "4c", 0.0565, 0.6966, 0.6308], ["O", "4c", 0.0587, 0.4906, 0.9309], ["O", "4c", 0.0585, 0.2416, 0.8568], ["O", "4c", 0.0595, 0.334, 0.1156], ["O", "4c", 0.061, 0.5409, 0.4445], ["O", "4c", 0.0715, 0.7868, 0.3757], ["O", "4c", 0.0785, 0.424, 0.6357], ["O", "4c", 0.0819, 0.6034, 0.1244], ["O", "4c", 0.1181, 0.9428, 0.7053], ["O", "4c", 0.1296, 0.0927, 0.1888], ["O", "4c", 0.1344, 0.0385, 0.9687], ["O", "4c", 0.1395, 1.0016, 0.4986], ["O", "4c", 0.1678, 0.2953, 0.0565], ["O", "4c", 0.1685, 0.7406, 0.5863], ["O", "4c", 0.1915, 0.5715, 0.779], ["O", "4c", 0.1921, 0.4509, 0.2608], ["O", "4c", 0.2056, 0.4773, 0.5745], ["O", "4c", 0.2122, 0.842, 0.1544], ["O", "4c", 0.209, 0.5573, 0.0617], ["O", "4c", 0.213, 0.7045, 0.3598]], "relaxed_in": "r²SCAN", "starting_structure": "a measured one from the Crystallography Open Database"}, "values": {"band_gap_eV": 4.14, "gap_type": "direct", "valence_top_at": "zone-boundary point k = (1, 0, 0)", "conduction_bottom_at": "zone-boundary point k = (1, 0, 0)", "least_direct_gap_eV": 4.14, "band_gap_with_spin_orbit_eV": 4.13}, "ground_state": {"method": "r²SCAN", "program": "dft", "energy_above_hull_meV_per_atom": 2, "band_gap_eV": 3.14, "magnetic_order": "none"}, "notes_on_the_results": {"notes": ["The valence bands are as high at Γ, to within 0.01 eV.", "The gap with spin–orbit coupling is HSE06's, less the 0.01 eV that the coupling takes from the gap in r²SCAN on this structure."], "on_the_method": {"known_error": "In our tests on 35 oxides of early transition metals to which it gave over 4 eV, HSE06's gap was always wider than the measured one, mostly an edge of absorption, by 1.0 eV on average."}}, "run_times": {"this_property": ["HSE06 single point with band energies (76 atoms, 6 k-points, bands at 5 k-points): 94 s on 32 vCPUs (Intel Xeon).", "r²SCAN+SOC single point with band energies (76 atoms, 12 k-points, with a search for the band edges over many further k-points): 21 min on 16 vCPUs (Intel Xeon).", "Together these used 6.5 vCPU-hours.", "Of these, the runs added for a study of the band edges with spin–orbit coupling (methods run: r²SCAN+SOC) used 5.7 vCPU-hours.", "A calculation may also rest on runs that weren't added for it."]}}